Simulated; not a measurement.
{"film": "amorphous In–Ga–Zn oxide (In:Ga:Zn = 1:3:6)", "defect": "one added H", "method": "Plane-wave PAW DFT in VASP 6.6.1, with the potentials In_d, Ga_d_GW, Zn, O and H, at 450 eV, in a periodic amorphous cell of about 72 metal atoms, made self-consistent at the one k-point (¼, ¼, ¼). Each run begins with a rough one in PBEsol, which in a charged cell gives a BRMIX warning, as it starts from neutral atoms. Every run is a single point at a structure that r²SCAN relaxed in our DFT code, in a cell that a learned potential had quenched. A defect's structure is a minimum from a search about one site. It needn't be the lowest there, nor its charge the stable one. The cell has one defect for about 100 O, and a uniform background cancels any charge. Its O are matched to the perfect film's by the least movement, which also names any vacant site, and a distance from the defect is from the nearest of that site and its H. r²SCAN and LAK are meta-GGAs, and HSE06 is a screened hybrid. A quadrupole coupling, as NMR sees it, is C_Q = eQV_zz/h, where V_zz is the largest principal value in size of the electric field gradient at the nucleus, with the atoms at rest and no spin. η is that tensor's asymmetry, from 0 to 1, and near 1 the sign of C_Q means little. Q is 2.85783 for ²H, −25.58 for ¹⁷O, 772 for ¹¹⁵In, 107 for ⁷¹Ga and 122 for ⁶⁷Zn, in mb (Pyykkö, Mol. Phys. 116, 1328, 2018), the last good to 8%. The cores are frozen, so their polarisation is left out. The atoms described are any H, any hydroxyl's O, the nearest metal to any H on metal and, where electrons are trapped, the nearby metal or pair of metals whose spheres gain most s electrons in r²SCAN. Beside an H, those must also match the metals that hold the electrons in our DFT code. If that leaves no O or no metal, the most changed one is added, which is that within 4 Å whose 1s level the defect moves most, up or down. In, Ga and Zn count as bonded to O within 2.65, 2.35 and 2.5 Å, and to H within 2.45, 2.2 and 2.25, and H to O within 1.3.", "film's_making": "The film is modelled by 8 cubic, periodic and stoichiometric cells of 154 atoms, with no surface and no hydrogen of their own. A learned potential cooled each from a melt, at 10 K/ps from 1,900 to 700 K, at no pressure. r²SCAN relaxed the cells to zero pressure, though a cube keeps a shear stress of about 1 GPa, and aged them: it put a vacancy (neutral, and +2) or a proton at each O, or a hydride beside each metal atom, relaxed, undid that and relaxed again, and kept any form that was over 0.04 eV lower with no O–O or metal–metal bond. A wider search can still find lower ones. A sputtered or ALD film isn't made so, and its structure may differ.", "known_errors": "Against PySCF's r²SCAN with all electrons in 11 small molecules, the gradients at In, Ga and Zn were on average 10 to 12% too small with the usual potentials, and 2 to 4% with semicore ones, which free the next s and p shells. With either they were about 4% too small at O, and 3% too large at H. In four cells of amorphous InGaZnO₄, semicore potentials raised In's by 10%, Ga's by 9% and Zn's by 4%. No value here is corrected for that. In five defects' cells with the usual potentials, a cutoff of 600 eV or four k-points moved an element's in r²SCAN by under 1% on average. No larger cell was tried, and no second code has repeated a film.", "lab_check": "Against seven measured couplings of Zn, Ga and O in crystalline oxides and hydroxides, r²SCAN's median miss was 20%, which misses our bar of 15%, LAK's 20% and HSE06's 18%. r²SCAN's were 20 to 26% too small at three Ga, 43% at the one Zn, and up to 17% too large at three O. With semicore potentials, which we tried afterwards, its median miss was 18%. We found none at In or H, or in a film.", "series": "Quadrupole couplings: added H atoms in amorphous In–Ga–Zn oxide (In:Ga:Zn = 1:3:6)", "cell": {"name": "cell 2, site 124", "atoms_with_no_defect": "In7 Ga21 Zn42 O84", "side_Å": 12.38, "film's_density_g/cm³": 5.44}, "charge": "+1", "hydrogen_is": "a hydroxyl", "atoms_within_4_Å_of_the_defect_or_described_below,_by_their_numbers_in_this_cell,_xyz_in_Å": "H 154: 0.00 0.00 0.00; O 133: 0.03 0.63 0.75; O 150: -0.33 -0.78 -1.49; Zn 45: -0.61 1.06 -2.02; Ga 9: 1.76 0.80 1.39; Ga 11: -1.93 1.10 1.06; Ga 25: 1.33 -1.53 -1.46; O 122: 2.31 -1.05 0.07; Zn 52: -1.72 -1.87 -0.51; O 113: -1.73 1.99 -0.67; O 106: -2.50 -0.70 0.82; O 124: -0.08 -2.73 0.97; Zn 51: 1.61 -2.08 1.62; O 149: 0.88 2.50 -1.81; O 81: 2.88 1.67 0.23; O 107: 1.77 -0.49 2.80; O 148: -1.53 1.37 2.82; Zn 44: 0.09 0.55 3.63; O 76: 1.49 2.05 2.80; In 1: -0.42 3.75 -0.52; O 112: 1.15 -3.35 -1.70; Ga 18: -2.76 -1.54 2.44", "about_this_form": ["The film doesn't go back once this defect is undone, so its changes include a lasting rearrangement."], "nuclei": [{"nucleus": "²H of atom 154", "is": "a hydroxyl's H", "neighbours_(and_how_many_O_each_metal_has)": "nearest O at 0.982 and 1.72 Å; its O has Ga at 1.85 Å (5 O), Ga at 2.04 Å (5 O)", "C_Q_MHz": {"r²SCAN": 0.232, "LAK": 0.23, "HSE06": 0.233}, "η": {"r²SCAN": 0.11, "LAK": 0.11, "HSE06": 0.1}}, {"nucleus": "¹⁷O of atom 133", "is": "a hydroxyl's O", "neighbours_(and_how_many_O_each_metal_has)": "Ga at 1.85 Å (5 O), Ga at 2.04 Å (5 O); H at 0.982 Å", "from_the_defect_Å": 0.98, "in_the_perfect_film": "Ga at 1.92 Å (5 O), Zn at 1.96 Å (4 O), Zn at 1.97 Å (5 O), Zn at 2.09 Å (5 O)", "moved_from_there_Å": 2.88, "in_the_perfect_film_in_r²SCAN": {"C_Q_MHz": -1.72, "η": 0.24}, "C_Q_MHz": {"r²SCAN": 6.59, "LAK": 6.46, "HSE06": 6.77}, "η": {"r²SCAN": 0.6, "LAK": 0.7, "HSE06": 0.58}}, {"nucleus": "⁶⁷Zn of atom 44", "is": "the most changed metal within 4 Å", "neighbours": "O at 1.92, 1.98, 2.15, 2.22 and 2.30 Å; nearest metal Ga at 2.80 Å", "from_the_defect_Å": 3.67, "in_the_perfect_film": "O at 1.94, 1.96, 1.97, 2.27 and 2.28 Å; nearest metal Zn at 2.99 Å", "moved_from_there_Å": 0.04, "in_the_perfect_film_in_r²SCAN": {"C_Q_MHz": 21.4, "η": 0.14}, "C_Q_MHz": {"r²SCAN": 17.3, "LAK": 17.8, "HSE06": 17.8}, "η": {"r²SCAN": 0.58, "LAK": 0.57, "HSE06": 0.58}}], "other_atoms_within_4_Å": {"columns": "the atom (and its neighbours), its distance from the defect in Å, C_Q in MHz in the perfect film in r²SCAN, the same here in r²SCAN, LAK and HSE06, and η here in r²SCAN", "rows": ["O 150 (GaZn2) 1.71 5.57 5.00 4.71 5.15 0.44", "Zn 45 (4 O) 2.36 18.1 18.5 18.8 18.8 0.39", "Ga 9 (5 O) 2.38 -19.3 -16.5 -16.6 -17.0 0.90", "Ga 11 (5 O, was 4 O) 2.46 -19.3 -16.5 -16.9 -17.4 0.24", "Ga 25 (4 O) 2.50 22.7 22.7 22.6 23.5 0.41", "O 122 (Ga2Zn2) 2.53 2.87 2.78 2.67 2.86 0.34", "Zn 52 (5 O) 2.60 15.1 21.0 21.5 21.3 0.70", "O 113 (InGaZn2) 2.72 -2.24 2.28 2.25 2.33 0.48", "O 106 (Ga2Zn) 2.73 4.78 4.48 4.22 4.64 0.38", "O 124 (GaZn3) 2.90 1.51 1.81 1.68 1.83 0.46", "Zn 51 (4 O) 3.09 -19.6 -17.2 -17.5 -18.0 0.62", "O 149 (InGaZn2) 3.21 2.68 -3.33 -3.15 -3.42 0.85", "O 81 (Ga3) 3.34 5.20 6.04 5.72 6.22 0.53", "O 107 (GaZn3, was Ga2Zn2) 3.35 3.18 2.03 2.09 -2.12 0.97", "O 148 (GaZn3, was GaZn2) 3.49 4.76 -3.48 -3.33 -3.59 0.92", "O 76 (GaZn3) 3.78 3.63 2.76 2.57 2.88 0.78", "In 1 (5 O) 3.81 178 167 164 175 0.81", "O 112 (Ga2Zn) 3.92 5.11 5.07 4.70 5.30 0.58", "Ga 18 (4 O) 3.99 13.7 15.9 15.9 16.6 0.18"]}, "run_times": ["r²SCAN ground state, with core levels and field gradients, in VASP, 2 runs (154 to 155 atoms): 357 to 486 s each on 16 vCPUs (AMD EPYC, Intel Xeon).", "LAK ground state, with core levels and field gradients, in VASP (155 atoms): 565 s on 16 vCPUs (Intel Xeon).", "HSE06 ground state, with core levels and field gradients, in VASP (155 atoms): 1,575 s on 16 vCPUs (AMD EPYC)."]}